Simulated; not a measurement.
{"step": "cyclo[CCCH2CH2CCCH2CH]* + O* → cyclo[CCCH2CHCCCHCH2]* + OH*", "face": "Rh(211)", "about": "Part of a network of reactions for the thermal atomic layer deposition of Rh on itself. The slab was cut from the crystal at rev-vdW-DF2's lattice (a = 3.811 Å), and is 8.4 Å thick, with its lowest 50% of atoms held. It has (111) terraces three atoms wide, between (100) steps. In rev-vdW-DF2's tests of this slab with Cl, CO and an adatom, a finer k-mesh than the energies' moved an energy of adsorption by up to 0.02 eV (1.3%), a wider cell (where the site was the same) by 0.006 eV (0.4%), and more held layers by 0.03 eV (1.7%), where the percentages are of those energies' mean size. The clean slab has no moment in rev-vdW-DF2, but r²SCAN+rVV10 has a magnetic state that is 2 meV an atom lower, which isn't used.", "method": "Plane-wave PAW DFT in our DFT code. rev-vdW-DF2 made the structures and vibrations, from starts that learned potentials proposed, and r²SCAN+rVV10, optB88-vdW and RPBE are single points on those structures. optB88-vdW is close kin to rev-vdW-DF2, so their agreement shows little, and RPBE has no dispersion, so it binds large fragments too weakly. A star marks what is adsorbed. Each fragment is alone in its cell on a clean face, where a film that grows is crowded and rough. Energies are electronic, with no zero-point energy unless they say so. The slab is Rh72, with its lowest 36 atoms held, in a cell of 1.07 nm² by 25 Å, with a dipole correction. Its k-mesh is 2×2 shifted for structures and 3×3 for energies, which are extrapolated from a Gaussian smearing of 0.2 eV. Each energy had a search for lower electronic states. rev-vdW-DF2's also tested for a magnet, and the other methods have spin only where it found one. Wavenumbers are with the slab held still, so by the reduced mass the stretch of a bond to one of its atoms is too low, by up to about half where that atom is much the lighter. Reactants and products are each at their lowest found, and apart, from runs that aren't among those timed here. Atoms count as bonded within 1.22 times the sum of their covalent radii plus 0.1 Å, and hollows of different stacking aren't told apart.", "search": "The learned potential PET-MAD began 18 scans and 40 guesses with the bonds half made, and refined the lowest, which it also tried at 24 other places. Another learned potential climbed from 32 copies of the lowest tops. DFT tried 3 of the lowest paths, and a lower one may exist. Moves between sites and conformers are taken to be faster than the step. One calculator jumped between all these structures, which is the likely cause of any warning on its trajectory's energy.", "known_errors": ["Against 15 barriers of small molecules on Ru, Rh, Ir and NiAl, derived from measurements (three are those of functionals that match molecular beams, one of them RPBE), the mean absolute error was 0.41 eV (46% of the mean size) in rev-vdW-DF2, 0.50 (55%) in r²SCAN+rVV10, 0.35 (39%) in optB88-vdW and 0.16 (18%) in RPBE. On average rev-vdW-DF2 put the 7 from the gas 0.56 eV (77%) too low, the 5 splittings on the surface 0.29 eV (31%) too low and the 3 recombinations 0.28 eV (22%) too high. In rev-vdW-DF2, 29 differences between them of over 0.2 eV (0.87 on average) were 58% off, and 86% had the right sign. So rev-vdW-DF2 missed our pass mark (0.2 eV and 25%, with differences under 50% off and 85% right in sign). RPBE met it. Trends between faces are barely tested. No measured case had a halogen, a precursor or a large ligand, or was on Mo or a silicide.", "A random 162 steps were searched again on PET-MAD alone, about three times as hard and from another seed. In rev-vdW-DF2 its top was over 0.1 eV lower (about 14% of a typical barrier) in 24, and that much higher in 11. Only 10 of the lower ones were converged saddles that lead to the products, and those were at most 0.5 eV lower.", "As a test of the program alone, VASP made r²SCAN+rVV10 single points on the same structures for 1099 steps of smaller fragments without spin. Its barriers differed from our DFT code's by a mean 0.004 eV (0.6% of their mean size), and by at most 0.03."], "outcome": "The top is a saddle that was converged on DFT's forces, with a negative curvature along its mode. DFT relaxations from its two sides gave the structures before and after it. Those could stop at 0.05 eV/Å, so either may be a shelf and no true minimum.", "top_above_the_reactants_eV": {"rev-vdW-DF2": 1.38, "r²SCAN+rVV10": 1.44, "optB88-vdW": 1.44, "RPBE": 1.53, "range": "0.15 eV, 10% of their mean size (0.06 eV without RPBE)"}, "reaction_energy_eV": {"rev-vdW-DF2": -0.19, "r²SCAN+rVV10": -0.25, "optB88-vdW": -0.15, "RPBE": -0.08, "range": "0.17 eV, 101% of their mean size (0.10 eV without RPBE)", "signs": "agree"}, "rates": {"about": "By transition-state theory, at kT/h over the highest in free energy of the top and the two sides, with no tunnelling, diffusion or count of equivalent paths. Where two fragments meet, a constant is per site, and is to be multiplied by both coverages. The adsorbate's atoms vibrate harmonically on a rigid slab, with imaginary modes and those under 50 cm⁻¹ raised to that, which understates the entropy of what is loosely bound.", "°C": [200, 300, 400], "forward": {"rev-vdW-DF2_zero_point_change_to_the_top_eV": -0.19, "rev-vdW-DF2_prefactor_over_the_top_at_300_°C_per_s": "6.6e+12", "log10_rate_constant_per_s": {"rev-vdW-DF2": [0.0, 2.3, 3.9], "r²SCAN+rVV10": [-0.6, 1.8, 3.5], "optB88-vdW": [-0.6, 1.8, 3.5], "RPBE": [-1.5, 1.0, 2.9], "range": [1.5, 1.3, 1.0], "range_without_RPBE": [0.6, 0.5, 0.4]}}, "backward": {"rev-vdW-DF2_zero_point_change_to_the_top_eV": -0.15, "rev-vdW-DF2_prefactor_over_the_top_at_300_°C_per_s": "7.6e+12", "log10_rate_constant_per_s": {"rev-vdW-DF2": [-2.4, 0.3, 2.2], "r²SCAN+rVV10": [-3.5, -0.6, 1.4], "optB88-vdW": [-2.5, 0.2, 2.1], "RPBE": [-2.6, 0.1, 2.0], "range": [1.1, 0.9, 0.8], "range_without_RPBE": [1.1, 0.9, 0.8]}}}, "in_rev-vdW-DF2": {"apart": {"cyclo[CCCH2CH2CCCH2CH]*": "C to 2 Rh (×4); C to 1 Rh", "O*": "O to 2 Rh", "cyclo[CCCH2CHCCCHCH2]*": "C to 2 Rh (×4); C to 1 Rh (×2)", "OH*": "O to 2 Rh"}, "along_the_path": {"before": {"eV_against_the_top_on_the_structures_mesh": -1.32, "parting_C3–H5_Å": 1.1, "forming_H5–O16_Å": 2.72, "bonded": "C to 3 Rh; C to 2 Rh (×3); C to 1 Rh; O to 2 Rh"}, "top": {"eV_against_the_top_on_the_structures_mesh": 0.0, "parting_C3–H5_Å": 1.5, "forming_H5–O16_Å": 1.2, "bonded": "C to 3 Rh; C to 2 Rh (×3); C to 1 Rh; O to 2 Rh"}, "after": {"eV_against_the_top_on_the_structures_mesh": -1.46, "parting_C3–H5_Å": 2.84, "forming_H5–O16_Å": 0.98, "bonded": "C to 2 Rh (×4); C to 1 Rh (×2); O to 2 Rh"}}, "at_the_top": {"bonds_to_the_slab_Å": {"C1–Rh(s)": [2.02, 2.21, 2.54], "C2–Rh(s)": [2.06, 2.17], "C9–Rh(s)": [2.08, 2.12], "C10–Rh(s)": [2.09, 2.1], "C14–Rh(s)": [2.16], "O16–Rh(s)": [1.97, 2.04]}, "own_bonds_Å": {"C1–C2": 1.41, "C2–C3": 1.44, "C3–C6": 1.56, "C6–C9": 1.53, "C9–C10": 1.44, "C10–C11": 1.52, "C1–C14": 1.45, "C11–C14": 1.54, "H5–O16": 1.2}, "bader_charge_e": -1.19, "bader_charges_e": {"C1": -0.2, "C2": -0.2, "C3": -0.13, "C6": 0.05, "C9": -0.2, "C10": -0.2, "C11": 0.04, "C14": -0.06, "O16": -0.85}, "work_function_eV": {"clean": 5.15, "with_it": 4.74}, "d_band_centre_of_the_bonded_atoms_when_clean_eV": -1.72, "largest_move_of_a_slab_atom_Å": 0.18, "wavenumbers_cm-1": "1578i 129 150 200 234 250 273 287 322 345 372 395 406 422 478 519 557 590 653 680 763 786 808 815 873 905 933 973 1000 1095 1122 1157 1177 1190 1210 1243 1257 1292 1363 1376 1389 1406 2867 2877 2917 2941 2943 2994", "structure_Å": "C1 0.00 0.00 1.15; C2 1.00 -0.99 1.23; C3 1.23 -2.14 2.06; H4 1.25 -1.89 3.14; H5 2.72 -2.08 1.88; C6 0.43 -3.45 1.80; H7 1.12 -4.29 1.61; H8 -0.10 -3.71 2.73; C9 -0.60 -3.43 0.67; C10 -1.74 -2.54 0.65; C11 -2.01 -1.49 1.72; H12 -3.10 -1.36 1.85; H13 -1.61 -1.84 2.70; C14 -1.42 -0.10 1.42; H15 -1.85 0.70 2.04; O16 3.68 -1.43 1.58; Rh(s) 0.44 -1.05 -0.75; Rh(s) -1.74 0.64 -0.58; Rh(s) 0.69 1.53 0.03; Rh(s) 2.76 -0.28 0.17; Rh(s) 0.07 -3.60 -1.30; Rh(s) -1.35 -5.31 0.03; Rh(s) -2.03 -1.90 -1.32; Rh(s) -3.43 -3.62 0.03; Rh(s) 4.86 -1.98 0.09"}}, "run_times": ["a search for a fragment's poses with the learned potential PET-MAD (87 atoms): 891 s on 16 vCPUs (Intel Xeon).", "a search for a step's saddles with the learned potential PET-MAD (88 atoms): 1,338 s on 16 vCPUs (AMD EPYC).", "rev-vdW-DF2 search for a saddle and its ends in our DFT code, with the learned potential PET-MAD choosing the steps, 2 runs (88 atoms): 561 to 1,138 s each on 16 vCPUs (AMD EPYC, Intel Xeon).", "rev-vdW-DF2 relaxation of a slab in our DFT code (72 atoms): 34 s on 16 vCPUs (AMD EPYC).", "rev-vdW-DF2 single point on a slab in our DFT code, with a search for lower electronic states, 3 runs (72 to 88 atoms): 25 to 542 s each on 16 vCPUs (AMD EPYC).", "r²SCAN+rVV10 single point on a slab in our DFT code, with a search for lower electronic states, 2 runs (72 to 88 atoms): 122 to 170 s each on 16 vCPUs (AMD EPYC).", "optB88-vdW single point on a slab in our DFT code, with a search for lower electronic states, 2 runs (72 to 88 atoms): 38 to 74 s each on 16 vCPUs (AMD EPYC, Intel Xeon).", "RPBE single point on a slab in our DFT code, with a search for lower electronic states, 2 runs (72 to 88 atoms): 29 to 51 s each on 16 vCPUs (AMD EPYC).", "searches for saddles and their ends with a learned potential, and not DFT (88 atoms): 27 s on one shared H100.", "rev-vdW-DF2 force constants of an adsorbate by finite differences in our DFT code, 3 runs (88 atoms): 914 to 1,784 s each on 16 vCPUs (AMD EPYC, Intel Xeon)."]}